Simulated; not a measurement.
{"molecule": "PtS2", "what": "The cross section and rate for the ionisation of platinum disulfide by electrons, with its polarisability, in the gas", "formula": "PtS2", "about": "Each species is calculated as one molecule in vacuum, in its lowest form found. Molecules are chosen to fill series, and some have never been made.", "series": ["The ions of MS2, in the gas"], "method": {"structure": "The lowest form found of the neutral, a singlet, from starts that the learned potential OrbMol-v2 proposed. It was relaxed in ωB97X-D3(BJ), in PySCF.", "cross_section": "The binary-encounter-Bethe (BEB) model of Kim and Rudd (Phys. Rev. A 50, 3954), a formula with no fitted constant, on the binding and kinetic energies of Hartree–Fock orbitals from PySCF 2.15.1. Those are in def2-TZVP. The level with the largest share (86%) of the orbital that ωB97X-D3(BJ)'s ion lacks is moved to ωB97M-V's vertical ionisation energy, as is any that lies above that, and the others keep Hartree–Fock's energies, which are often too deep. The rates depend strongly on those levels, so they're rougher than the peak. It's the total over all the ions that a collision gives, but leaves out excitation followed by autoionisation. Orbitals of like energies are listed together. Atoms beyond Ne have that basis uncontracted, and SBKJC core potentials, after Huo and Kim (Chem. Phys. Lett. 319, 576). Ionisation from those cores is left out.", "on_G₀W₀'s_levels": "The same sum, on ωB97X-D3(BJ)'s orbitals in that basis, with their binding energies from PySCF's G₀W₀ (density-fitted, by analytic continuation), and with no level moved. Each estimates a band of the photoelectron spectrum, without spin–orbit coupling, though beyond about 20 eV a real band often breaks up into satellites. Levels that DFT puts deeper than 40 eV only keep DFT's energies, and are marked so. A level's make-up is Löwdin's, in the free atoms' orbitals. Each spin has levels of its own, which only roughly stand for the ion's multiplets.", "dipole_and_polarisability": "ωB97M-V without its VV10 term, in PySCF, with all electrons in x2c-TZVPPall and diffuse functions. The polarisability is the electronic part alone, from the dipole in small static fields."}, "checks_against_measurements": ["On 1 measured peak cross section of a transition metal's compound, BEB on Hartree–Fock's levels is off by 0.30 Å² (2.0%), but that is too few to judge. BEB on G₀W₀'s levels is off by 9.7%.", "The rates, and the cross sections away from the peak, aren't checked.", "On 23 measured first photoelectron bands of transition metals' compounds (mostly closed shells), G₀W₀ is off by a mean of 0.25 eV (2.6%) and at most 0.7 eV, which passes the limit of 5% that was set beforehand. Their deeper levels aren't checked.", "On 16 measured polarisabilities (of hydrides, halides, three metallocenes and OsO4), ωB97M-V is off by a mean of 0.31 Å³ (3.6%), which passes the limit of 6% that was set beforehand, as do its trends. It had no case like this one, so this counts as unchecked."], "doubts": ["Some of these results are doubtful; see the notes after them."], "vertical_ionisation_energy_eV": {"ωB97M-V": 9.65, "PBE0-D3(BJ)": 9.65, "r²SCAN-D4": 9.65, "B2GP-PLYP-D3(BJ)": 10.03, "CCSD(T)": 9.83}, "Hartree–Fock_orbitals_[binding_eV,kinetic_eV,electrons]": [[10.0, 35.3, 2, "moved to the ionisation energy"], [10.4, 29.5, 2], [11.2, 40.9, 2], [11.8, 43.5, 2], [12.1, 60.7, 2], [12.2, 42.0, 2], [14.6, 34.1, 4], [15.7, 34.8, 2], [23.6, 16.8, 2], [27.6, 14.6, 2], [71.6, 63.8, 6], [121.6, 49.0, 2]], "BEB_cross_section_Å²": {"10 eV": 0.0466, "12 eV": 0.606, "15 eV": 2.25, "20 eV": 5.12, "30 eV": 8.77, "50 eV": 11.6, "70 eV": 12.1, "100 eV": 11.7, "200 eV": 9.19, "500 eV": 5.39, "1000 eV": 3.26}, "its_peak": {"eV": 70, "Å²": 12.1}, "BEB_rate_coefficient_for_Maxwellian_electrons_m³_per_s": {"kT = 2 eV": {"value": 3.6e-16, "with_the_methods'_highest_and_lowest_ionisation_energies": [3.3e-16, 3.6e-16]}, "kT = 3 eV": {"value": 2.9e-15, "with_the_methods'_highest_and_lowest_ionisation_energies": [2.8e-15, 2.9e-15]}, "kT = 5 eV": {"value": 1.8e-14, "with_the_methods'_highest_and_lowest_ionisation_energies": [1.8e-14, 1.8e-14]}, "kT = 10 eV": {"value": 9e-14, "with_the_methods'_highest_and_lowest_ionisation_energies": [8.8e-14, 9e-14]}}, "on_G₀W₀'s_levels": {"G₀W₀_levels_[binding_eV,kinetic_eV,electrons,make-up]": [[9.7, 32.0, 2, "56% S 3p, 25% Pt 5d"], [10.3, 33.4, 4, "60% S 3p, 30% Pt 5d"], [10.8, 29.0, 2, "82% S 3p"], [11.1, 53.0, 4, "78% Pt 5d, 20% S 3p"], [13.1, 39.9, 4, "58% Pt 5d, 40% S 3p"], [14.3, 36.6, 2, "46% S 3p, 38% Pt 5d"], [21.3, 15.6, 2, "90% S 3s"], [22.9, 15.5, 2, "79% S 3s"], [64.5, 64.7, 4, "100% Pt 5p", "DFT's"], [65.7, 64.2, 2, "98% Pt 5p", "DFT's"], [110.8, 50.3, 2, "98% Pt 5s", "DFT's"]], "BEB_cross_section_Å²": {"10 eV": 0.0479, "12 eV": 1.04, "15 eV": 3.21, "20 eV": 6.48, "30 eV": 10.6, "50 eV": 13.5, "70 eV": 13.8, "100 eV": 13.2, "200 eV": 10.3, "500 eV": 5.94, "1000 eV": 3.58}, "its_peak": {"eV": 67, "Å²": 13.8}, "BEB_rate_coefficient_for_Maxwellian_electrons_m³_per_s": {"kT = 2 eV": 5.2e-16, "kT = 3 eV": 4e-15, "kT = 5 eV": 2.4e-14, "kT = 10 eV": 1.1e-13}, "agreement": "Its first level, at 9.66 eV, is within 1% of ωB97M-V's vertical ionisation energy without its spin–orbit shift. Its peak is 15% above that on Hartree–Fock's levels, and its rate at kT = 3 eV is 37% above theirs."}, "in_ωB97M-V": {"dipole_moment_D": 0.02, "mean_polarisability_Å³": 13.1}, "atoms_in_ωB97X-D3(BJ)_Å": "Pt 0.000 0.000 0.000; S -0.831 -1.902 -0.176; S 1.433 1.341 0.696", "notes_on_the_results": {"doubts": ["In ωB97M-V, PtS2 is a mixture of spins (⟨S²⟩ is 0.90, against 0.00 for a pure singlet), and no energy is corrected for that.", "In ωB97M-V, PtS2⁺ at the neutral's structure is a mixture of spins (⟨S²⟩ is 1.83, against 0.75 for a pure doublet), and no energy is corrected for that."]}, "run_times": ["ωB97X-D3(BJ) relaxations of a neutral species, with its vibrations, and its single points in four functionals and with spin–orbit coupling, and its ions at that structure, its Hartree–Fock orbitals and its dipole in small fields, in PySCF (3 atoms): 975 s on 4 vCPUs (AMD EPYC).", "ωB97X-D3(BJ) single points of a neutral and its cation, with the neutral's Hartree–Fock orbitals and G0W0 levels, in PySCF (3 atoms): 72 s on 4 vCPUs (AMD EPYC)."]}